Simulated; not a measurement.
{"formula": "Ti4InN", "space_group": "Cmcm", "property": "Bader charges", "method": {"name": "r²SCAN, with Bader's analysis of the density", "program": "our DFT code", "known_error": "In our tests on over 100 crystals, our DFT code's and VASP's mean charges of an element differed by 0.01 e in the median, and by about 0.3 e at most, in perchlorates, where our DFT code's match a calculation with all the electrons."}, "notes": ["Sites are numbered by element in the order of the structure's list, and are given only where an element's atoms differ by 0.05 e or more.", "A Bader charge is not an oxidation state: in a salt it's usually smaller, and in an alloy it also counts how the atoms share the space.", "Our own script averages the atoms' charges, and gives any maximum of the density on a bond between two like atoms of a non-metal or metalloid to those atoms.", "Electrons between the atoms, as in an electride, count as an atom's unless the density has a maximum there."], "caution": "The crystal's structure or ground state is in some doubt; see the notes after the results.", "structure": {"cell": {"a": 4.417, "b": 14.23, "c": 5.828}, "sites": [["Ti", "4a", 0, 0, 0], ["Ti", "4c", 0, 0.395, 0.25], ["Ti", "8f", 0, 0.2013, 0.5042], ["In", "4c", 0, 0.608, 0.25], ["N", "4c", 0, 0.8997, 0.25]], "relaxed_in": "r²SCAN", "starting_structure": "a calculated one from the Alexandria database"}, "values": {"mean_charges_e": {"Ti": 0.88, "In": -1.49, "N": -2.01}, "charges_of_unlike_sites_e": {"Ti1": 1.2, "Ti2": 1.05, "Ti3": 0.63}, "mean_basin_volumes_Å3": {"Ti": 13.1, "In": 27.2, "N": 12.0}}, "ground_state": {"method": "r²SCAN", "program": "our DFT code", "energy_above_hull_meV_per_atom": 66, "magnetic_order": "ferrimagnetic", "kind_of_order_is_decided_in_this_method": false}, "notes_on_the_results": {"notes": ["The remaining notes are on the crystal's structure and ground state.", "DFT often gives a metal weak moments that the real one lacks, so this one's may not be real."]}, "run_times": {"this_property": ["Our DFT code, r²SCAN single point with Bader charges (12 atoms, 480 k-points, spin-polarised): 48 s on 16 vCPUs (AMD EPYC)."]}}